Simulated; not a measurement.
{"formula": "Bi5Ru2O12", "space_group": "C2/m", "property": "vacancy", "of": {"defect": "Bi vacancy", "site": ["Bi", "4i", 0.3051, 0, 0.1466], "charge": 0}, "method": {"name": "r²SCAN supercell, relaxed in a fixed cell", "program": "dft", "known_error": "In 25 pure metals the vacancy's energy was 0.3 eV from the measured one on average and up to 1.1 eV off, and five vacancies other than O's in compounds with a gap were 0.2 to 1.1 eV too low; no alloy or metallic compound was checked, and of magnetic compounds only two oxides, whose O vacancies were 0.3 and 0.9 eV too high."}, "notes": ["It is in an antiferromagnetic supercell of 114 atoms that repeats every 11.7 Å.", "In the compound the chemical potential of Bi is at most its element's, and wherever it is lower, the vacancy costs less by as much.", "Only the neutral defect was calculated, though in a crystal with a gap a charged one may cost less.", "An element's sites are numbered in the order in which the structure lists them.", "The values leave out spin–orbit coupling.", "The remaining notes are on the crystal's structure and ground state.", "The magnetic orders were compared without spin–orbit coupling, which is strong on Ru, and can change which is lowest.", "r²SCAN can choose the wrong magnetic order, or give one to a crystal that really has none."], "caution": "Some of these results are doubtful; see the notes after them.", "values": {"formation_energy_with_its_atom_put_in_its_element_eV": 3.89, "the_same_with_no_atom_moved_eV": 6.51, "element_as": "rhombohedral Bi (space group R-3m)", "change_of_net_moment_muB": 0.8}, "structure": {"cell": {"a": 12.797, "b": 5.94, "c": 7.562, "beta": 107.76}, "sites": [["Bi", "2a", 0, 0, 0], ["Bi", "4i", 0.3051, 0, 0.1466], ["Bi", "4i", 0.3063, 0, 0.6701], ["Ru", "4h", 0, 0.2359, 0.5], ["O", "4i", -0.0025, 0, 0.6851], ["O", "4i", 0.4988, 0, 0.6689], ["O", "8j", 0.1542, 0.2509, 0.0813], ["O", "8j", 0.1596, 0.2522, 0.5887]], "relaxed_in": "r²SCAN", "starting_structure": "a calculated one from the Alexandria database"}, "ground_state": {"method": "r²SCAN", "program": "dft", "energy_above_hull_meV_per_atom": 22, "magnetic_order": "antiferromagnetic"}, "notes_on_the_results": {"notes": ["Of the sites that DFT relaxed, the cheapest is Bi2.", "Relaxing moves the nearest atoms: 7 O by between 0.03 Å inwards and 0.33 Å outwards. The only distance that shortens by 0.4 Å or more, to under 3.6 Å, is O–O, from 3.83 to 3.43 Å.", "The crystal's gap in r²SCAN is 0.74 eV, and the vacancy leaves 3.0 holes in the valence band or near it. Further empty levels lie down to about 0.1 eV under the conduction band. Electrons or holes crowd the band of so small a cell, and an estimate of that, 0.05 eV, has been taken off the energy.", "Many real oxides, nitrides and halides trap a hole on one or two anions beside a cation's vacancy, and a functional without exact exchange tends to spread it. So such a vacancy's empty levels may lie much deeper in the gap, and nothing here shows that it is a shallow acceptor.", "The vacancy is set against the supercell relaxed without it, which lies 0.06 eV under the undistorted crystal. One O lies 8.3 Å away, about as far as the supercell reaches, yet its bond to one Bi, which is 6.8 Å from the defect, goes from 2.40 to 2.59 Å. So the distortion may be that of the defect and its copies together, and a lone one's may differ. A learned potential (PET-OMat) gave DFT its first guesses, and found no other low minimum by pushing the atoms around this vacancy. 23 further starting structures for DFT had a new bond between two of the vacancy's anions, or one anion moved into the empty site. One of the second kind gave the lowest form. Its lead over the other forms may include the crystal's own gain. Also relaxed: Bi2 from the undistorted crystal, 0.03 eV higher (its largest move is O's 0.34 Å); Bi2 from its first guess, 0.03 eV higher (its largest move is O's 0.35 Å); Bi2 from a starting structure with an anion in the empty site, 0.05 eV higher (its largest move is O's 0.34 Å); Bi3 from a starting structure with an anion in the empty site, 0.09 eV higher; Bi3 from a starting structure with an anion in the empty site, 0.21 eV higher; Bi3 from its first guess, 0.24 eV higher; Bi1 from a starting structure with an anion in the empty site, 0.26 eV higher; Bi1 from the undistorted crystal, 0.31 eV higher; Bi1 from a starting structure with an anion in the empty site, 0.38 eV higher; Bi1 from its first guess, 0.51 eV higher; Bi2 from a starting structure with bonded anions, 1.17 eV higher; Bi2 from a starting structure with bonded anions, 1.19 eV higher; and 9 more.", "The remaining notes are on the crystal's structure and ground state.", "The ground state's band edges weren't searched for again with spin–orbit coupling, so its gap with that may be too wide.", "Without a U, the gap in r²SCAN of a compound with moments on an open d shell can be several times too narrow."]}, "run_times": {"this_property": ["The learned potential PET-OMat, relaxations of a supercell with a vacancy (113 atoms, 3 defect positions): 2.3 min on 16 vCPUs (Intel Xeon).", "r²SCAN relaxation in a fixed cell, 30 runs (8 k-points, spin-polarised): from 3.2 min (113 atoms, 9 steps) to 31 min (113 atoms, 33 steps) on 16 vCPUs, summing to 6.6 h.", "r²SCAN single point, 24 runs (spin-polarised): from 87 s (38 atoms, 108 k-points) to 16 min (114 atoms, 36 k-points) on 16 vCPUs (Intel Xeon), summing to 2.1 h.", "r²SCAN single point (38 atoms, 24 k-points, spin-polarised): 3 s on one H100 GPU.", "Together these used 141 vCPU-hours and 3 s of an H100.", "Its runs, timed or not, include those on the perfect crystal, but not any shared ones behind its element's energy."]}}